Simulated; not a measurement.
{"formula": "Ta2Ni3Ga", "space_group": "P6_3/mmc", "property": "magnetic moments under pressure", "method": {"name": "r²SCAN, from cells of slightly less and more volume with the shape and atoms relaxed, at 0 K", "program": "dft", "known_error": "In our tests of r²SCAN on three strongly magnetic metals, the net moment's fall with pressure was within 12% of the measured one in two of them, but three times too small in YFe₂, and in 29 crystals whose d ln m/d ln V was 1 or more, another meta-GGA found no magnetic order in half, and typically differed by a factor of two in the rest."}, "notes": ["The values leave out spin–orbit coupling.", "The remaining notes are on the crystal's structure and ground state.", "The magnetic orders were compared without spin–orbit coupling, which is strong on Ta, and can change which is lowest."], "caution": "The crystal's structure or ground state is in some doubt; see the notes after the results.", "values": {"log_moment_slope_with_log_volume": 2.47, "hydrostatic_bulk_modulus_GPa": 217}, "structure": {"cell": {"a": 4.866, "c": 7.732}, "sites": [["Ta", "4f", "1/3", "2/3", 0.0634], ["Ni", "6h", 0.829, 0.658, 0.25], ["Ga", "2a", 0, 0, 0]], "relaxed_in": "r²SCAN", "starting_structure": "a calculated one from the Materials Project"}, "ground_state": {"method": "r²SCAN", "program": "dft", "energy_above_hull_meV_per_atom": 32, "magnetic_order": "ferromagnetic"}, "notes_on_the_results": {"notes": ["With 2% less and more volume (steps of 0.02 in ln V), and the shape and atoms relaxed, in the same magnetic order, the pressure changes by +4.52 and −4.15 GPa, which is a bulk modulus of 217 GPa. Each 1% of volume changes a by 0.37% and c by 0.26%.", "The integral of the spin density's size, which is 0.47 μB per atom, changes by −5.32% when squeezed and by +4.55% when stretched, so d ln m/d ln V is 2.47. The net moment changes by −0.124 and +0.104 μB per formula unit.", "The remaining notes are on the crystal's structure and ground state.", "DFT often gives a metal weak moments that the real one lacks, so this one's may not be real."]}, "run_times": {"this_property": ["r²SCAN relaxation in a fixed cell, 5 runs (12 atoms, 700 k-points, spin-polarised): from 17 s (1 step) to 35 s (3 steps) on 16 vCPUs (Intel Xeon), summing to 2.2 min."]}}